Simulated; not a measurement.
{"formula": "V3CS3", "space_group": "P2_1/m", "property": "relaxed structure and formation energy", "method": {"name": "r²SCAN", "program": "dft", "known_error": "On magnetic metals in our tests, it missed measured formation enthalpies by 0.08 eV per atom and volumes by 2% on average. Its competing phases and elements may have used any of our builds. Put on one zero, their energies agreed within 0.13 meV per atom in nine of ten, but about one magnetic run in fifty ended in another state."}, "notes": ["A learned potential took the relaxation's first steps, and DFT finished it. No distortion of lower symmetry was looked for, except any that an order of spins or orbitals brings, so the crystal may be unstable against one.", "The hull is built from a list of measured and predicted phases of these elements, in the same method. Most of those were relaxed by a learned potential and then loosely by DFT, which in a few left the potential's cell as it was.", "In our tests the cohesive energies of 22 transition metals missed by 0.4 eV per atom on average, and a compound carries its elements' errors in proportion.", "The states at the Fermi level are averaged over about 0.1 eV.", "A label such as V1 counts that element's sites, in the structure's order.", "The formation energy is relative to bcc V, graphite and orthorhombic S₈.", "Our list of phases has no other structure of this formula, so none was compared.", "r²SCAN can give a metal moments that are too large, or that the real one lacks, and can choose the wrong order."], "structure": {"cell": {"a": 6.709, "b": 3.203, "c": 9.268, "beta": 91.09}, "sites": [["V", "2e", 0.0933, 0.25, 0.3945], ["V", "2e", 0.1249, 0.25, 0.8339], ["V", "2e", 0.6896, 0.25, 0.3744], ["C", "2e", 0.1139, 0.25, 0.6158], ["S", "2e", 0.1229, 0.25, 0.129], ["S", "2e", 0.6257, 0.25, 0.6199], ["S", "2e", 0.627, 0.25, 0.132]], "relaxed_in": "r²SCAN", "before_relaxation": {"source": "a calculated one from the Alexandria database", "space_group": "P2_1/m", "cell": {"a": 6.723, "b": 3.141, "c": 9.259, "beta": 90.99}, "sites": [["V", "2e", 0.0906, 0.25, 0.3932], ["V", "2e", 0.1278, 0.25, 0.8324], ["V", "2e", 0.6897, 0.25, 0.374], ["C", "2e", 0.1129, 0.25, 0.6135], ["S", "2e", 0.1232, 0.25, 0.1265], ["S", "2e", 0.6187, 0.25, 0.6213], ["S", "2e", 0.6229, 0.25, 0.1302]]}}, "values": {"formation_energy_eV_per_atom": -0.943, "energy_above_hull_meV_per_atom": 188, "cohesive_energy_eV_per_atom": 5.3, "band_gap_eV": 0.0, "states_at_fermi_level_per_eV_per_atom": 0.24, "unenhanced_sommerfeld_coefficient_mJ_per_K2_per_mol_of_atoms": 0.56, "density_g_per_cm3": 4.35, "volume_Å3_per_atom": 14.22, "magnetic_order": "antiferromagnetic", "kind_of_order_is_decided_in_this_method": true, "net_moment_μB_per_formula_unit": 0.0, "dimensions_of_bonding": 3, "is_polar": false, "nearest_neighbours_Å": {"V–C": 2.02, "V–S": 2.28}, "neighbours": {"V1": "3 C (1 at 2.05 and 2 at 2.12 Å), 3 S (1 at 2.47 and 2 at 2.48 Å) and 1 V at 2.71 Å [VC₃S₃ octahedron, angles 80 to 98°]", "V2": "1 C at 2.02 Å, 5 S (2 at 2.33, 2 at 2.34 and 1 at 2.74 Å) and 2 V at 2.82 Å [VCS₅ octahedron, uneven bonds, angles 81 to 99°]", "V3": "2 C at 2.08 Å, 4 S (1 at 2.28, 1 at 2.32 and 2 at 2.65 Å) and 3 V (1 at 2.71 and 2 at 2.82 Å) [VC₂S₄ octahedron, uneven bonds, angles 74 to 101°]", "C": "6 V at 2.02 to 2.12 Å", "S1": "4 V (2 at 2.34, 1 at 2.47 and 1 at 2.74 Å)", "S2": "5 V (1 at 2.32, 2 at 2.48 and 2 at 2.65 Å)", "S3": "3 V (1 at 2.28 and 2 at 2.33 Å)"}, "lowest_mixture_of_other_formulas": [{"formula": "VS", "space_group": "P6_3/mmc", "share_of_atoms": 0.857, "formation_energy_eV_per_atom": -1.319, "structure_is_from": "the Materials Project"}, {"formula": "C", "share_of_atoms": 0.143}], "energy_above_that_mixture_meV_per_atom": 188}, "notes_on_the_results": {"notes": ["Through its 3 C and 3 S, V1 shares edges with 10 V, and corners with 6 V (V–C/S–V 176 to 179°). Through its 1 C and 5 S, V2 shares edges with 8 V, and corners with 2 V (V–C/S–V 176 to 178°). Through its 2 C and 4 S, V3 shares edges with 10 V, and corners with 4 V (V–C/S–V 176 to 179°).", "The strongest bonds, judged by their lengths, form a three-dimensional network, which would be layers without the V–S bonds of 2.74 Å or more.", "It has no gap, as the valence and conduction bands overlap, by at least 0.64 eV."]}, "run_times": {"relaxation_and_ground_state": ["The learned potential PET-OMat, first guess at the structure, which DFT may not use (14 atoms): 16 s on 4 vCPUs (AMD EPYC).", "r²SCAN single point (14 atoms, 48 k-points, spin-polarised): 63 s on 4 vCPUs (Intel Xeon).", "r²SCAN single point, 5 runs (14 atoms, 216 k-points, spin-polarised, light settings): 40 s to 3.1 min each on 16 vCPUs (AMD EPYC), summing to 7.8 min.", "r²SCAN relaxation, 5 runs: from 13 s (14 atoms, 192 k-points, 7 steps) to 3.4 min (28 atoms, 96 k-points, spin-polarised, 8 steps) on 16 vCPUs, summing to 5.9 min.", "r²SCAN single point, 45 runs: from 5 s (14 atoms, 216 k-points, light settings) to 2.6 min (28 atoms, 120 k-points, spin-polarised, light settings) on 16 vCPUs, summing to 17 min.", "r²SCAN single point with band energies, 3 runs (28 atoms, 234 k-points, spin-polarised): from 35 s (bands at 23 k-points) to 62 s (bands at 144 k-points) on 16 vCPUs (AMD EPYC), summing to 2.3 min.", "Together these used 8.9 vCPU-hours."]}}